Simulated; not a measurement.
{"formula": "Mg2Cu5Ga4", "space_group": "Fmmm", "property": "electric field gradients and quadrupole couplings", "method": {"name": "r²SCAN", "program": "dft", "known_error": "In our tests on 74 crystals, 83 quadrupole couplings of various elements lay typically 10% from the measured ones, and within 25% four times in five, though small ones can be far off."}, "notes": ["The gradients are for atoms at rest. Vzz is the tensor's principal value of largest size. A coupling is the size of eQVzz/h, for the isotope's tabulated quadrupole moment Q (Stone, IAEA, INDC(NDS)-0833, 2021). A site's number counts its element's sites in the structure's order."], "caution": "Some of these results are doubtful; see the notes after them.", "structure": {"cell": {"a": 4.977, "b": 8.781, "c": 15.918}, "sites": [["Mg", "8i", 0, 0, 0.3212], ["Cu", "4a", 0, 0, 0], ["Cu", "8e", 0.25, 0.25, 0], ["Cu", "8f", 0.25, 0.25, 0.25], ["Ga", "16m", 0, 0.1575, 0.1273]], "relaxed_in": "r²SCAN", "starting_structure": "a calculated one from the Alexandria database"}, "values": {"sites": {"Mg": {"Vzz_1e21_V_per_m2": 1.7, "asymmetry": 0.23, "isotope": "25Mg", "quadrupole_coupling_size_MHz": 8.19, "highest_NQR_line_MHz": 2.43}, "Cu1": {"Vzz_1e21_V_per_m2": 3.0, "asymmetry": 0.96, "Vzz_axis": "along a", "isotope": "63Cu", "quadrupole_coupling_size_MHz": 15.9, "highest_NQR_line_MHz": 9.11}, "Cu2": {"Vzz_1e21_V_per_m2": -4.1, "asymmetry": 0.58, "Vzz_axis": "at 26° to its shortest bond (to Cu)", "isotope": "63Cu", "quadrupole_coupling_size_MHz": 21.8, "highest_NQR_line_MHz": 11.5}, "Cu3": {"Vzz_1e21_V_per_m2": -3.13, "asymmetry": 0.66, "Vzz_axis": "along a (towards a neighbouring Cu)", "isotope": "63Cu", "quadrupole_coupling_size_MHz": 16.7, "highest_NQR_line_MHz": 8.93}, "Ga": {"Vzz_1e21_V_per_m2": -8.44, "asymmetry": 0.31, "isotope": "69Ga", "quadrupole_coupling_size_MHz": 34.9, "highest_NQR_line_MHz": 17.7}}}, "ground_state": {"method": "r²SCAN", "program": "dft", "energy_above_hull_meV_per_atom": 103, "magnetic_order": "none"}, "notes_on_the_results": {"notes": ["By Löwdin's projections, Cu1's d orbitals hold 9.75 electrons, and dxy + dx²−y² − (dxz + dyz)/2 − dz² is −0.11, with z along the axis of Vzz; Cu2's d orbitals hold 9.76 electrons, and dxy + dx²−y² − (dxz + dyz)/2 − dz² is +0.05, with z along the axis of Vzz; Cu3's d orbitals hold 9.75 electrons, and dxy + dx²−y² − (dxz + dyz)/2 − dz² is 0.00, with z along the axis of Vzz. These counts move charge from anions to cations, so they compare only between sites with like neighbours, and to about 0.03 electron. A positive imbalance makes Vzz more positive, but uneven p orbitals, which aren't counted, often outweigh it.", "At Mg and Ga, a coarser mesh of k-points may change the gradient by up to a quarter, or by 0.04 × 10²¹ V/m² where it is small.", "Where the asymmetry is near 1, Vzz's sign and axis say little."]}, "run_times": {"this_property": ["r²SCAN single point with electric field gradients (11 atoms, 1,296 k-points): 18 s on 16 vCPUs (Intel Xeon).", "r²SCAN single point with electric field gradients (11 atoms, 480 k-points): 48 s on 4 vCPUs (Intel Xeon).", "r²SCAN single point (11 atoms, 480 k-points): 72 s on 4 vCPUs (Intel Xeon).", "Together these used 13 vCPU-minutes."]}}